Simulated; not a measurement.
{"formula": "Y2Ag3BiSe6", "space_group": "C2/m", "property": "effective masses", "method": {"name": "r²SCAN without spin–orbit coupling or phonons, as the bare bands' conductivity masses, averaged over each edge's carriers at 300 K", "program": "The DFT code and BoltzTraP2 26.3.1", "known_error": "Without spin–orbit coupling, masses in compounds of Tl, Pb, Bi, Po or At can be far off, and in our tests on two lead chalcogenides were about four times the measured ones or more."}, "notes": ["A carrier's mass is the harmonic mean over directions.", "The distance to the next band is the least at one k-point, among the states within 0.1 eV of the edge.", "Spin–orbit coupling on its heavy atoms can change the masses markedly.", "Coordinates of k are in the reciprocal axes of the conventional cell.", "The remaining notes are on the crystal's structure and ground state.", "r²SCAN puts Cu's and Ag's filled d levels too high, so such a compound's gap is typically 0.6 to 1.1 eV too narrow, and can close.", "With spin–orbit coupling a gap in r²SCAN is usually too narrow, so it needn't be nearer the real one than the gap without."], "structure": {"cell": {"a": 17.688, "b": 4.158, "c": 8.105, "beta": 100.75}, "sites": [["Ag", "2a", 0, 0, 0], ["Ag", "4i", 0.3316, 0, 0.6774], ["Y", "4i", 0.3326, 0, 0.1706], ["Bi", "2c", 0, 0, 0.5], ["Se", "4i", 0.1675, 0, 0.0758], ["Se", "4i", 0.1684, 0, 0.5835], ["Se", "4i", 0.4995, 0, 0.2427]], "relaxed_in": "r²SCAN", "starting_structure": "a calculated one from the Alexandria database"}, "values": {"electron_mass_mₑ": 0.42, "electron_masses_by_direction_mₑ": {"along b": 0.18, "at 4° from c": 0.66, "at 4° from the normal to the bc plane": 6.1}, "electron_density_of_states_mass_mₑ": 1.0, "effective_density_of_conduction_states_at_300_K_per_cm3": 2.6e+19, "conduction_bottom_at": "zone-boundary point k = (0, 0, 0.5)", "distance_to_the_next_conduction_band_eV": 0.62, "hole_mass_mₑ": 0.32, "hole_masses_by_direction_mₑ": {"along b": 0.2, "at 2° from c": 0.24, "at 2° from the normal to the bc plane": 12}, "hole_density_of_states_mass_mₑ": 1.1, "effective_density_of_valence_states_at_300_K_per_cm3": 3e+19, "valence_top_at": "near k = (1, 0.2, −0.5)", "distance_to_the_next_valence_band_eV": 0.36}, "ground_state": {"method": "r²SCAN", "program": "dft", "energy_above_hull_meV_per_atom": 30, "magnetic_order": "none"}, "run_times": {"this_property": ["r²SCAN single point with band energies, 5 runs (12 atoms, 36 k-points): from 10 s (bands at 58 k-points) to 25 s (bands at 320 k-points) on 16 vCPUs, summing to 90 s.", "r²SCAN single point with band energies (12 atoms, 36 k-points, bands at 1 k-point): 10 s on 4 vCPUs (AMD EPYC).", "BoltzTraP2, band interpolation and Boltzmann transport (12 atoms, 3 bands, 563 irreducible k-points): 6 s on 4 vCPUs (AMD EPYC).", "Together these used 25 vCPU-minutes."]}}